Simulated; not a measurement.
{"formula": "TaMnGe", "space_group": "Pnma", "property": "magnetic ground state among collinear orders", "method": {"name": "r²SCAN", "program": "dft", "known_error": "On metals of V to Ni other than oxides and halides in our tests, it told rightly whether a magnet has a net moment or is an antiferromagnet in 82 of 96, made strong magnets' net moments 14% too large on average, and gave moments to 13 of 22 that have no magnetic order. Its competing phases and elements may have used any of our builds. Put on one zero, their energies agreed within 0.13 meV per atom in nine of ten, but about one magnetic run in fifty ended in another state."}, "notes": ["The moments are spins alone, and a site's is that within a sphere whose radius is about 0.4 of its atom's shortest bond.", "The values with spin–orbit coupling rest on a further run, with no atom moved and the spins started along c. All the others leave it out.", "Moments that are too large can reverse the polarisation's sign, as they do in iron.", "In our tests r²SCAN made most magnetic metals' net moments too large, a few by over half. A weak moment can be several times too large, and even a large one may not be real."], "caution": "Some of these results are doubtful; see the notes after them.", "values": {"magnetic_order": "ferromagnetic", "kind_of_order_is_decided_in_this_method": true, "net_moment_μB_per_formula_unit": 2.16, "magnetisation_T": 0.57, "site_moments_μB": {"Ta": -0.22, "Mn": 2.5, "Ge": -0.04}, "spin_polarisation_at_fermi_level_percent": -16, "with_spin_orbit": {"sizes_of_spin_moments_μB": {"Ta": 0.21, "Mn": 2.49}, "net_spin_moment_μB_per_formula_unit": 2.16}, "without_it_on_the_same_k_points": {"sizes_of_spin_moments_μB": {"Ta": 0.22, "Mn": 2.5}, "net_spin_moment_μB_per_formula_unit": 2.15}, "list_of_orders": [{"order": "parallel spins", "energy_meV_per_magnetic_atom": 0}, {"order": "spins opposed in none of the Mn–Mn pairs at 2.68 Å and all at 4.31 Å", "energy_meV_per_magnetic_atom": 34}, {"order": "spins opposed in none of the Mn–Mn pairs at 2.68 Å and half at 4.31 Å", "energy_meV_per_magnetic_atom": 51}, {"order": "spins opposed in all of the Mn–Mn pairs at 2.68 Å and all at 4.31 Å", "energy_meV_per_magnetic_atom": 74}]}, "structure": {"cell": {"a": 6.414, "b": 3.598, "c": 7.644}, "sites": [["Ta", "4c", 0.0409, 0.25, 0.1734], ["Mn", "4c", 0.1365, 0.25, 0.5621], ["Ge", "4c", 0.258, 0.25, 0.8691]], "relaxed_in": "r²SCAN", "starting_structure": "a calculated one from the Open Quantum Materials Database"}, "ground_state": {"method": "r²SCAN", "program": "dft", "energy_above_hull_meV_per_atom": 0}, "notes_on_the_results": {"notes": ["By their coarse meshes of k-points, the list's energies can be several meV off.", "The polarisation is averaged over about 0.1 eV, and is negative since it favours the minority spin.", "This is the lowest state found from 18 collinear starts. The list's distances and energies, per Mn, are from rougher runs with fewer k-points, on the structure relaxed from parallel spins. With the two compared states relaxed and with the full k-points, the best other state lies 25 meV per Mn higher. The list leaves out further states, from +92 up."]}}